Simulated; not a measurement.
{"formula": "SnO2", "space_group": "Pbcn", "property": "orbital make-up of the electronic states", "method": {"name": "r²SCAN, with Löwdin's projections of the states", "program": "our DFT code", "known_error": "In our tests on 61 crystals, our DFT code and VASP agreed within 0.05 eV on a centre and 1 point on a share nine times in ten, but another choice of orbitals often changes a share by 10 to 60% of itself, and typically moves a centre by 0.1 eV, or by 0.3 for an early metal's d and 0.7 for a metal's p."}, "notes": ["Our DFT code projects the states on free atoms' orbitals, made orthogonal by Löwdin's method, and our own script averages over energy, so counts and shares are approximate.", "A shell's centre is the mean energy of the middle 80% of its filled states, over all its element's atoms, and its marks are the means around their 10% and 90% points. Its count includes its share of the bonds, so a formally empty shell has one too.", "What a shell has below the lowest energy that is counted, as in the 2s bands of N, O and F, is left out, so its count can be short.", "Energies are from the valence-band top, and states are counted down to −12 eV, or −17 for Sn 5s. A shell may have gaps between its marks, so its centre is a mean and needn't be a level. Weight in a distant band can pull a mark far out, and the centre too.", "The shares of the highest filled and the lowest empty state are means over any states that are degenerate with them. Those within 0.3 eV can differ, since a flatter band nearby can outweigh that state.", "The rest of the states lies in shells that aren't named, such as most elements' outer s, or in no orbital, as between the atoms.", "These states are calculated without spin–orbit coupling, which would split Sn 5p.", "The remaining notes are on the crystal's structure and ground state.", "A real form can lie above another if it is made at high pressure or temperature. DFT can also misrank two forms, as r²SCAN puts rutile above anatase, and hcp Co above bcc.", "The gap of an oxide of Zn, Cd, In or tetravalent Sn in r²SCAN is often half the real one."], "structure": {"cell": {"a": 4.721, "b": 5.758, "c": 15.903}, "sites": [["Sn", "4c", 0, 0.0297, 0.25], ["Sn", "8d", 0.0028, 0.3476, 0.084], ["O", "8d", 0.2082, 0.3745, 0.5294], ["O", "8d", 0.2128, 0.0719, 0.3622], ["O", "8d", 0.2271, 0.3035, 0.1949]], "relaxed_in": "r²SCAN", "starting_structure": "a calculated one from the Materials Project"}, "values": {"filled_shells": {"Sn 5s": {"electrons_per_atom": 0.6, "centre_eV": -6.47, "lower_mark_eV": -8.3, "upper_mark_eV": -4.3}, "Sn 5p": {"electrons_per_atom": 0.9, "centre_eV": -3.69, "lower_mark_eV": -5.5, "upper_mark_eV": -2.0}, "O 2p": {"electrons_per_atom": 5.0, "centre_eV": -2.25, "lower_mark_eV": -5.6, "upper_mark_eV": -0.5}}, "shares_within_0.3_eV_of_the_valence_band_top_percent": {"O 2p": 98, "Sn 5p": 1, "the rest": 1}, "shares_within_0.3_eV_of_the_conduction_band_bottom_percent": {"Sn 5s": 62, "O 2p": 8, "Sn 5p": 2, "the rest": 28}, "shares_of_the_highest_filled_state_percent": {"O 2p": 99, "Sn 5p": 1, "the rest": 1}, "shares_of_the_lowest_empty_state_percent": {"Sn 5s": 67, "O 2p": 3, "the rest": 30}}, "ground_state": {"method": "r²SCAN", "program": "our DFT code", "energy_above_hull_meV_per_atom": 11, "magnetic_order": "none"}, "notes_on_the_results": {"notes": ["The remaining notes are on the crystal's structure and ground state.", "The crystal lies 11 meV per atom above another structure of this formula, one from the Materials Project in space group P4_2/mnm."]}, "run_times": {"this_property": ["Our DFT code, r²SCAN single point with density of states (36 atoms, 90 k-points, 480-point k-mesh for the density of states): 67 s on 16 vCPUs (AMD EPYC)."]}}